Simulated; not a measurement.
{"reaction": "Ru(dmap)3 + H2O → Ru(OH)(dmap)2 + Hdmap", "what": "Exchange of dmap in tris(1-dimethylamino-2-propoxo)ruthenium with H2O, in the gas", "ligands": {"dmap": "1-dimethylamino-2-propoxo", "OH": "hydroxo"}, "about": "Each species is calculated as one uncharged molecule in vacuum, in its lowest form found, whatever its form in a real solid, liquid or vapour. Molecules are chosen to fill series, and some have never been made.", "series": ["Exchange of dmap in M(dmap)3 with H2O, in the gas", "Exchange of X in RuX3 with H2O, in the gas"], "method": {"program": "The DFT code, in Gaussian basis sets, with all electrons and scalar relativity (X2C).", "structures": "Shapes, conformers and spins were searched with the learned potential OrbMol-v2. The lowest few of each spin were then relaxed in PBE0-D3(BJ), which also gave the harmonic vibrations. That used x2c-TZVPPall on C and H, and the energies' basis on other atoms.", "energies": "Single points on those structures, each with a search for lower electronic states, in x2c-TZVPPall (quadruple zeta from K on) with added diffuse functions, and with no counterpoise correction. Open shells are unrestricted, and so is a singlet where that lowers it. Each species has the spin that is lowest in ωB97M-V, which is the main method. ωB97M(2) is a double hybrid. Its second-order term can fail badly for a partly filled d shell, above all in the first row.", "thermal_terms": "An ideal gas at 1 bar, of rigid rotors with PBE0-D3(BJ)'s unscaled harmonic vibrations. The entropy of modes under about 100 cm⁻¹ is damped by Grimme's formula. Only one conformer counts, so entropies and free energies of floppy molecules are rough. All the methods share these terms, and the spin–orbit shift.", "charges_and_bond_orders": "Intrinsic charges and spin populations come from the DFT code's own form of intrinsic atomic orbitals, and bond orders are Wiberg–Mayer indices in similar orbitals.", "spin_orbit_coupling": "Its shift is that of self-consistent two-component PBE0, in a triple-zeta basis with spin–orbit core potentials on heavy atoms. A light degenerate radical has its first-order lowering instead, and a free F, Cl or Br atom has its hydride's shift plus that lowering (an atom's from the DFT code's built-in PBE atom)."}, "check_against_measurements": "This reaction counts as unchecked, as the check had too few cases like it. On 30 measured exchange enthalpies (nearly all the mean, per ligand, of replacing all of a centre's halides, methyls or hydrides with HF or water), ωB97M-V is off by a mean of 5 kJ/mol (11%), and passes the marks that were set beforehand.", "check_of_the_search": "Of 139 random reactions that were searched again, with 2.5 times the effort and other random starts, 0 of 263 species and 2 of 32 saddles came out over 4 kJ/mol lower. The largest fall in a barrier was 41 kJ/mol (13%). The reaction enthalpies moved by a mean of 0.1 kJ/mol (0.04%). That leaves out 1 whose repeat hadn't ended.", "products_less_reactants": {"enthalpy_at_298_K_kJ_per_mol": {"ωB97M-V": 36.9, "PBE0-D3(BJ)": 23.8, "r²SCAN-D4": 24.2, "ωB97M(2)": 39.7}, "agreement": "The 4 values agree on its sign. They span 16 kJ/mol, or 43% of ωB97M-V's.", "its_parts_kJ_per_mol": {"ωB97M-V electronic energy": 38.2, "spin–orbit shift": 0.1, "PBE0-D3(BJ) zero-point energy": 0.2, "heating to 298 K": -1.6}, "PBE0-D3(BJ)_entropy_at_298_K_J_per_mol_K": 82, "ωB97M-V_Gibbs_energy_at_1_bar_kJ_per_mol": {"298 K": 12, "500 K": -3, "700 K": -18}, "D3(BJ)_dispersion's_part_of_PBE0's_value_kJ_per_mol": 38.7}, "barrier": {"path": "One step, in the reactant's spin, in which one molecule of the co-reactant binds to the centre, and passes a hydrogen to the leaving ligand's donor atom. No other mechanism was searched, and one may be faster. Any complex of the two reactants isn't calculated here. Where a Lewis acid meets a base such as NH3 or H2O, the barrier from their complex can be higher by 100 kJ/mol or more.", "search": "It's the lowest found in 32 tries with the learned potential OrbMol-v2, refined in PBE0-D3(BJ). Only the potential's own saddle, which lies close by, was followed downhill to both sides.", "check_against_measurements": "This kind of step is unchecked, as the check had no such case. A check on 9 measured activation energies (of β-hydride elimination from alkyls of B, Al and Ga, and of the decay of SiH4, Si2H6 and GeH4) missed its marks, as only 5 gave a saddle in PBE0. With ωB97M-V added for such saddles, 9 of the same cases give one, and ωB97M-V is off by a mean of 10 kJ/mol (6.3%), and most on Si2H6, whose saddle lies under its products. Its changes between like molecules are 83% off, and too few are clear for a verdict.", "notes": ["The saddle lies below the separate reactants, which first bind to each other.", "In enthalpy the saddle lies below the separate products, so parting those takes more than this barrier."], "from_the_separate_reactants_to_the_saddle_without_tunnelling": {"enthalpy_at_298_K_kJ_per_mol": {"ωB97M-V": -16.2, "PBE0-D3(BJ)": -22.6, "r²SCAN-D4": -27.9, "ωB97M(2)": -9.4}, "agreement": "The 4 values agree on its sign. They span 18 kJ/mol, or 114% of ωB97M-V's.", "its_parts_kJ_per_mol": {"ωB97M-V electronic energy": -8.0, "spin–orbit shift": 0.2, "PBE0-D3(BJ) zero-point energy": -4.5, "heating to 298 K": -3.8}, "PBE0-D3(BJ)_entropy_at_298_K_J_per_mol_K": -146, "ωB97M-V_Gibbs_energy_at_1_bar_kJ_per_mol": {"298 K": 27, "500 K": 59, "700 K": 91}, "D3(BJ)_dispersion's_part_of_PBE0's_value_kJ_per_mol": -1.0}, "saddle_in_PBE0-D3(BJ)": {"imaginary_wavenumber_cm⁻¹": 724, "breaking": [{"bond": "O–H", "length_Å": 1.283, "order": 0.37}, {"bond": "Ru–O", "length_Å": 2.13, "order": 0.31}], "forming": [{"bond": "O–H", "length_Å": 1.153, "order": 0.47}, {"bond": "Ru–O", "length_Å": 2.142, "order": 0.34}], "moving_hydrogen's_intrinsic_charge_e": 0.35, "centre's_intrinsic_charge_e": 1.08, "atoms_Å": "Ru 0.000 0.000 0.000; O -0.089 -1.884 0.489; C 0.901 -2.712 0.980; C 0.602 -3.096 2.426; C 0.977 -3.996 0.155; N 1.347 -3.833 -1.234; C 2.678 -3.295 -1.385; C 1.209 -5.085 -1.937; H 1.891 -2.230 0.943; H -0.330 -3.664 2.468; H 1.399 -3.703 2.864; H 0.466 -2.203 3.036; H -0.015 -4.455 0.188; H 1.675 -4.693 0.662; H 3.431 -3.864 -0.808; H 2.698 -2.250 -1.078; H 2.969 -3.328 -2.435; H 0.183 -5.448 -1.851; H 1.433 -4.944 -2.996; H 1.881 -5.873 -1.549; O 1.083 -0.183 -1.603; C 0.312 -0.384 -2.756; C 1.114 -1.116 -3.813; C -0.934 -1.167 -2.388; N -1.630 -0.503 -1.267; C -2.605 -1.414 -0.660; C -2.347 0.690 -1.726; H 0.018 0.594 -3.173; H 2.058 -0.596 -3.985; H 0.570 -1.162 -4.760; H 1.331 -2.131 -3.482; H -1.617 -1.286 -3.239; H -0.614 -2.149 -2.032; H -3.078 -0.906 0.180; H -3.364 -1.695 -1.398; H -2.081 -2.291 -0.292; H -2.815 1.170 -0.869; H -1.659 1.396 -2.180; H -3.120 0.405 -2.450; O -0.288 2.098 -0.237; C 0.904 2.792 0.045; C 0.636 4.270 0.236; C 1.545 2.184 1.274; N 1.756 0.727 1.132; C 2.992 0.486 0.380; C 1.919 0.170 2.476; H 1.565 2.653 -0.818; H 1.563 4.825 0.388; H -0.013 4.435 1.100; H 0.135 4.670 -0.645; H 0.873 2.343 2.121; H 2.498 2.673 1.514; H 2.891 0.869 -0.631; H 3.843 0.953 0.890; H 3.162 -0.586 0.307; H 2.712 0.699 3.020; H 0.987 0.261 3.031; H 2.182 -0.882 2.408; O -1.358 0.847 1.424; H -0.890 1.797 0.700; H -1.087 0.881 2.342"}}, "rates": {"method": "Transition-state theory for this one path, with no tunnelling or recrossing, for a free precursor molecule in 100 Pa of the co-reactant. It's capped where the step or its reverse would outrun the collisions of hard spheres 5 Å across. Where the two bind by over about 90 kJ/mol, most of the precursor can be held as their complex, and reacts more slowly than this. It's the forward rate alone, in the high-pressure limit, so a small molecule at a reactor's pressure can be far slower, and a surface far faster. The rates aren't checked against measurements, and an error of 10 kJ/mol changes one 8-fold at 300 °C. The methods share their entropies, whose error can be tenfold too, and isn't in the spread.", "200 °C": {"log10_of_the_rate_per_s": {"ωB97M-V": 3.9, "PBE0-D3(BJ)": 4.7, "r²SCAN-D4": 5.2, "ωB97M(2)": 3.2}, "spread_across_methods_in_powers_of_ten": 2.0, "in_ωB97M-V": {"set_by": "the saddle", "ΔH_kJ_per_mol": -16, "log10_of_the_prefactor_of_exp(−ΔH/RT)_per_s": 2.2}}, "300 °C": {"log10_of_the_rate_per_s": {"ωB97M-V": 3.6, "PBE0-D3(BJ)": 4.2, "r²SCAN-D4": 4.7, "ωB97M(2)": 3.0}, "spread_across_methods_in_powers_of_ten": 1.7, "in_ωB97M-V": {"set_by": "the saddle", "ΔH_kJ_per_mol": -16, "log10_of_the_prefactor_of_exp(−ΔH/RT)_per_s": 2.2}}, "400 °C": {"log10_of_the_rate_per_s": {"ωB97M-V": 3.4, "PBE0-D3(BJ)": 3.9, "r²SCAN-D4": 4.3, "ωB97M(2)": 2.9}, "spread_across_methods_in_powers_of_ten": 1.4, "in_ωB97M-V": {"set_by": "the saddle", "ΔH_kJ_per_mol": -15, "log10_of_the_prefactor_of_exp(−ΔH/RT)_per_s": 2.3}}}, "species": [{"species": "Ru(dmap)3", "name": "tris(1-dimethylamino-2-propoxo)ruthenium", "formula": "C15H36N3O3Ru", "spin": "doublet", "⟨S²⟩_in_ωB97M-V": 0.753, "spins_tried": ["doublet", "quartet", "sextet"], "starts_relaxed": {"by the learned potential": 46, "by DFT, until clearly higher": 8}, "in_PBE0-D3(BJ)": {"bonds_to_the_centre": [{"ligand": "dmap", "count": 1, "binds": "by 2 of its 2 possible donor atoms", "distances_Å": {"Ru–O": 2.022, "Ru–N": 2.3}, "sum_of_those_bonds'_orders": 0.79, "ligand's_intrinsic_charge_e": -0.44}, {"ligand": "dmap", "count": 1, "binds": "by 2 of its 2 possible donor atoms", "distances_Å": {"Ru–O": 1.977, "Ru–N": 2.188}, "sum_of_those_bonds'_orders": 0.99, "ligand's_intrinsic_charge_e": -0.31}, {"ligand": "dmap", "count": 1, "binds": "by 2 of its 2 possible donor atoms", "distances_Å": {"Ru–O": 1.952, "Ru–N": 2.276}, "sum_of_those_bonds'_orders": 0.98, "ligand's_intrinsic_charge_e": -0.31}], "angles_degrees": {"N–Ru–N": [97, 99, 164], "N–Ru–O": [79, 81, 83, 89, 91, 94, 95, 180], "O–Ru–O": [91, 101, 166]}, "centre's_charge_e": {"intrinsic": 1.06, "Bader": 1.43}, "centre's_intrinsic_spin_population": 0.81, "dipole_moment_D": 3.1, "highest_filled_level_eV": -4.47, "orbital_gap_eV": 3.74, "zero_point_energy_kJ_per_mol": 1371.7, "entropy_at_298_K_J_per_mol_K": 698, "strongest_harmonic_infrared_bands_[cm⁻¹,km/mol]": [[966, 115], [1175, 133], [3016, 379], [3030, 140], [3040, 136]], "atoms_Å": "Ru 0.000 0.000 0.000; O -0.836 -0.663 1.717; C -0.266 -1.807 2.231; C -1.152 -2.408 3.309; C -0.041 -2.815 1.108; N 0.716 -2.186 0.009; C 2.147 -2.267 0.294; C 0.541 -2.916 -1.247; H 0.721 -1.612 2.696; H -2.127 -2.671 2.890; H -0.707 -3.303 3.753; H -1.315 -1.673 4.098; H -1.015 -3.114 0.722; H 0.478 -3.720 1.454; H 2.470 -3.316 0.325; H 2.366 -1.817 1.254; H 2.696 -1.754 -0.492; H -0.508 -3.022 -1.494; H 1.036 -2.360 -2.043; H 0.976 -3.921 -1.172; O 0.743 0.206 -1.820; C -0.259 0.505 -2.739; C 0.257 0.353 -4.158; C -1.455 -0.407 -2.500; N -1.870 -0.348 -1.081; C -2.641 -1.531 -0.699; C -2.795 0.786 -0.895; H -0.592 1.547 -2.598; H 1.128 0.993 -4.300; H -0.499 0.629 -4.896; H 0.565 -0.680 -4.342; H -2.304 -0.155 -3.148; H -1.154 -1.431 -2.727; H -2.842 -1.478 0.369; H -3.585 -1.568 -1.256; H -2.091 -2.441 -0.910; H -2.999 0.905 0.166; H -2.347 1.703 -1.254; H -3.726 0.575 -1.435; O -0.603 1.856 -0.002; C 0.417 2.785 0.107; C -0.160 4.168 0.341; C 1.281 2.345 1.254; N 1.784 0.968 1.031; C 2.938 1.030 0.127; C 2.224 0.511 2.352; H 1.020 2.811 -0.819; H 0.626 4.925 0.404; H -0.741 4.183 1.266; H -0.826 4.432 -0.481; H 0.646 2.321 2.143; H 2.133 3.011 1.445; H 2.601 1.284 -0.876; H 3.666 1.768 0.486; H 3.424 0.059 0.088; H 2.889 1.257 2.804; H 1.352 0.375 2.988; H 2.777 -0.422 2.285"}}, {"species": "H2O", "name": "water", "formula": "H2O", "smiles": "O", "spin": "singlet"}, {"species": "Ru(OH)(dmap)2", "name": "bis(1-dimethylamino-2-propoxo)(hydroxo)ruthenium", "formula": "C10H25N2O3Ru", "spin": "doublet", "⟨S²⟩_in_ωB97M-V": 0.753, "spins_tried": ["doublet", "quartet", "sextet"], "starts_relaxed": {"by the learned potential": 46, "by DFT, until clearly higher": 6}, "in_PBE0-D3(BJ)": {"bonds_to_the_centre": [{"ligand": "OH", "count": 1, "distances_Å": {"Ru–O": 1.945}, "bond_order": 0.69, "relaxed_force_constant_N_per_m": 262, "ligand's_intrinsic_charge_e": -0.54}, {"ligand": "dmap", "count": 1, "binds": "by 2 of its 2 possible donor atoms", "distances_Å": {"Ru–O": 1.946, "Ru–N": 2.117}, "sum_of_those_bonds'_orders": 1.08, "ligand's_intrinsic_charge_e": -0.25}, {"ligand": "dmap", "count": 1, "binds": "by 2 of its 2 possible donor atoms", "distances_Å": {"Ru–O": 1.943, "Ru–N": 2.14}, "sum_of_those_bonds'_orders": 1.06, "ligand's_intrinsic_charge_e": -0.27}], "angles_degrees": {"N–Ru–N": [172], "N–Ru–O": [84, 90, 91, 98], "O–Ru–O": [92, 133, 135]}, "centre's_charge_e": {"intrinsic": 1.06, "Bader": 1.41}, "centre's_intrinsic_spin_population": 0.79, "dipole_moment_D": 1.25, "highest_filled_level_eV": -4.47, "orbital_gap_eV": 3.81, "zero_point_energy_kJ_per_mol": 949.0, "entropy_at_298_K_J_per_mol_K": 590, "strongest_harmonic_infrared_bands_[cm⁻¹,km/mol]": [[964, 106], [1169, 101], [2930, 176], [3010, 146], [3018, 276]], "atoms_Å": "Ru 0.000 0.000 0.000; O 0.155 1.246 -1.485; H 0.338 0.870 -2.348; O -1.459 -0.970 0.846; C -2.135 -0.247 1.836; C -2.560 -1.177 2.957; C -1.240 0.860 2.370; N -0.609 1.594 1.254; C 0.536 2.368 1.734; C -1.562 2.488 0.593; H -3.047 0.205 1.408; H -1.679 -1.629 3.419; H -3.183 -1.976 2.555; H -3.130 -0.648 3.725; H -1.790 1.553 3.019; H -0.429 0.403 2.939; H 0.220 3.110 2.479; H 1.262 1.686 2.172; H 0.991 2.880 0.887; H -1.891 3.274 1.284; H -1.083 2.926 -0.280; H -2.429 1.921 0.258; O 1.262 -0.623 1.339; C 1.858 -1.857 1.065; C 2.057 -2.636 2.352; C 0.987 -2.638 0.097; N 0.578 -1.780 -1.036; C 1.692 -1.587 -1.964; C -0.548 -2.395 -1.739; H 2.851 -1.699 0.609; H 2.662 -2.050 3.044; H 1.090 -2.830 2.821; H 2.562 -3.588 2.173; H 1.491 -3.542 -0.273; H 0.070 -2.923 0.614; H 2.517 -1.089 -1.459; H 2.039 -2.549 -2.361; H 1.371 -0.964 -2.798; H -0.273 -3.382 -2.131; H -0.847 -1.754 -2.569; H -1.382 -2.487 -1.047"}}, {"species": "Hdmap", "name": "1-dimethylamino-2-propanol", "formula": "C5H13NO", "smiles": "C[C@H](O)CN(C)C", "spin": "singlet"}], "run_times": ["search over shapes, conformers and spins, with the learned potential OrbMol-v2, 4 runs (3 to 58 atoms): 13 to 1,424 s each on 4 vCPUs (AMD EPYC).", "PBE0-D3(BJ) relaxations and vibrations, in the DFT code (58 atoms): 3,848 s on 32 vCPUs (AMD EPYC).", "single points in four functionals, with PBE0's charges and bond orders, in the DFT code, 2 runs (58 to 61 atoms): 860 to 1,205 s each on 32 vCPUs (AMD EPYC).", "PBE0-D3(BJ) relaxations and vibrations, in the DFT code (3 atoms): 7 s on 4 vCPUs (AMD EPYC).", "single points in four functionals, with PBE0's charges and bond orders, in the DFT code (3 atoms): 13 s on 4 vCPUs (AMD EPYC).", "PBE0-D3(BJ) relaxations and vibrations, in the DFT code (41 atoms): 2,632 s on 16 vCPUs (AMD EPYC).", "single points in four functionals, with PBE0's charges and bond orders, in the DFT code (41 atoms): 758 s on 16 vCPUs (AMD EPYC).", "PBE0-D3(BJ) relaxations and vibrations, in the DFT code (20 atoms): 37 s on 8 vCPUs (AMD EPYC).", "single points in four functionals, with PBE0's charges and bond orders, in the DFT code (20 atoms): 79 s on 8 vCPUs (AMD EPYC).", "PBE0 single points without and with spin–orbit coupling, in the DFT code, 2 runs (41 to 58 atoms): 419 to 842 s each on 16 vCPUs (AMD EPYC).", "PBE0 single points without and with spin–orbit coupling, in the DFT code, 2 runs (3 to 20 atoms): 3 to 7 s each on 4 vCPUs (AMD EPYC).", "search for the saddle point, with the learned potential OrbMol-v2 (61 atoms): 4,753 s on 4 vCPUs (AMD EPYC).", "PBE0-D3(BJ) saddle search and vibrations, in the DFT code (61 atoms): 2,570 s on 32 vCPUs (AMD EPYC).", "PBE0 single points without and with spin–orbit coupling, in the DFT code (61 atoms): 651 s on 32 vCPUs (AMD EPYC)."]}